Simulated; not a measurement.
{"formula": "KYP2O7", "space_group": "P2_1/c", "property": "relaxed structure and formation energy", "method": {"name": "r²SCAN", "program": "dft", "known_error": "On oxides and halides in our tests, it missed measured formation enthalpies by 0.07 eV per atom and volumes by 1% on average. Its competing phases and elements may have used any of our builds. Put on one zero, their energies agreed within 0.13 meV per atom in nine of ten, but about one magnetic run in fifty ended in another state."}, "notes": ["A learned potential took the relaxation's first steps, and DFT finished it. No distortion of lower symmetry was looked for, except any that an order of spins or orbitals brings, so the crystal may be unstable against one.", "The hull is built from a list of measured and predicted phases of these elements, in the same method. Most of those were relaxed by a learned potential and then loosely by DFT, which in a few left the potential's cell as it was.", "In our tests the cohesive energies of 22 transition metals missed by 0.4 eV per atom on average, and a compound carries its elements' errors in proportion.", "A label such as P1 counts that element's sites, in the structure's order.", "The formation energy is relative to bcc K, hcp Y (ferromagnetic in r²SCAN, unlike the real metal; the moments lower that metal by about 40 meV per Y atom), black P (measured enthalpies usually start from red P or else from white P, which lies higher) and O₂ molecules.", "The gap in r²SCAN is typically 20 to 30% too narrow, by our tests."], "values": {"formation_energy_eV_per_atom": -2.904, "energy_above_hull_meV_per_atom": 10, "cohesive_energy_eV_per_atom": 5.78, "band_gap_eV": 5.83, "gap_is_direct": false, "least_direct_gap_eV": 5.91, "density_g_per_cm3": 2.92, "volume_Å3_per_atom": 15.61, "magnetic_order": "none", "dimensions_of_bonding": 3, "is_polar": false, "nearest_neighbours_Å": {"P–O": 1.51, "Y–O": 2.2, "K–O": 2.77}, "neighbours": {"K": "10 O at 2.77 to 3.63 Å [1 more O at 3.74 Å]", "Y": "6 O at 2.20 to 2.29 Å [YO₆ octahedron, angles 83 to 101°]", "P1 and P2": "4 O at 1.51 to 1.62 Å", "O1 and O2": "1 P at 1.52 to 1.53 Å, 1 Y at 2.27 to 2.29 Å and 2 K at 2.77 to 3.07 Å", "O3 and O4": "1 P at 1.51 Å, 1 Y at 2.20 to 2.24 Å and 1 K at 3.27 to 3.55 Å", "O5": "2 P at 1.61 and 1.62 Å (128° apart)", "O6 and O7": "1 P at 1.52 Å, 1 Y at 2.23 to 2.25 Å and 1 K at 2.83 to 3.12 Å"}, "shortest_distances_of_other_pairs_Å": {"K–P": 3.49, "K–Y": 3.92}, "lowest_mixture_of_other_formulas": [{"formula": "YPO4", "space_group": "I4_1/amd", "share_of_atoms": 0.545, "formation_energy_eV_per_atom": -3.301, "structure_is_from": "the Materials Project"}, {"formula": "KPO3", "space_group": "P2_1/c", "share_of_atoms": 0.455, "formation_energy_eV_per_atom": -2.45, "structure_is_from": "the Materials Project"}], "energy_above_that_mixture_meV_per_atom": 10}, "structure": {"cell": {"a": 7.596, "b": 10.992, "c": 8.632, "beta": 107.6}, "sites": [["K", "4e", 0.1715, 0.1799, 0.0739], ["Y", "4e", 0.231, 0.5933, 0.2502], ["P", "4e", 0.1278, 0.6052, 0.8088], ["P", "4e", 0.4448, 0.6455, 0.6937], ["O", "4e", 0.0128, 0.5042, 0.7052], ["O", "4e", 0.0676, 0.7302, 0.7348], ["O", "4e", 0.128, 0.5982, 0.983], ["O", "4e", 0.334, 0.6152, 0.5205], ["O", "4e", 0.3376, 0.582, 0.8093], ["O", "4e", 0.365, 0.0876, 0.7553], ["O", "4e", 0.4584, 0.7196, 0.2341]], "relaxed_in": "r²SCAN", "before_relaxation": {"source": "a calculated one from the Materials Project", "space_group": "P2_1/c", "cell": {"a": 7.553, "b": 10.953, "c": 8.594, "beta": 107.53}, "sites": [["K", "4e", 0.1726, 0.1803, 0.0735], ["Y", "4e", 0.23, 0.5932, 0.2496], ["P", "4e", 0.1284, 0.6047, 0.8077], ["P", "4e", 0.4467, 0.6462, 0.6929], ["O", "4e", 0.0141, 0.5035, 0.7039], ["O", "4e", 0.0674, 0.7297, 0.7339], ["O", "4e", 0.1284, 0.5974, 0.9819], ["O", "4e", 0.3364, 0.6158, 0.5197], ["O", "4e", 0.3387, 0.5825, 0.8079], ["O", "4e", 0.3625, 0.0888, 0.7555], ["O", "4e", 0.4593, 0.7189, 0.2333]]}}, "notes_on_the_results": {"notes": ["Through its 6 O, Y shares corners with 6 P. Through its 4 O, each P shares corners with 3 Y and 1 P (P–O–P 128°). That count leaves out K.", "Another structure of this formula, one from the Materials Project in space group Cmcm, lies 4 meV per atom above the crystal, which counts as a tie, and its volume is about 6% smaller.", "The relaxed crystal is itself among the listed phases, one from the Materials Project, and the Materials Project or the COD lists a sample in its space group.", "No moments survive from a start with parallel spins.", "The band gap is indirect, from the zone-boundary point k = (0.5, 0, 0) to Γ. The least direct gap lies at Γ. Here k is in the reciprocal axes of the conventional cell."]}, "run_times": {"relaxation_and_ground_state": ["The learned potential PET-MAD, first guess at the structure, which DFT may not use (44 atoms): 16 s on 4 vCPUs (AMD EPYC).", "r²SCAN single point, 2 runs (44 atoms): 16 s (12 k-points, spin-polarised) and 19 s (60 k-points) on 16 vCPUs (AMD EPYC).", "r²SCAN relaxation (44 atoms, 12 k-points, 6 steps): 19 s on 16 vCPUs (AMD EPYC).", "r²SCAN single point with band energies, 3 runs (44 atoms, 20 k-points): from 15 s (bands at 10 k-points) to 29 s (bands at 69 k-points) on 16 vCPUs (AMD EPYC), summing to 60 s.", "Together these used 31 vCPU-minutes."]}}